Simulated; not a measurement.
{"formula": "Pb2NbO2(SeO3)2Cl", "space_group": "P2_1", "property": "each d shell's own U and V, and the gap and moments with them", "method": {"name": "linear response for U and V in r²SCAN, starting from the crystal as relaxed in r²SCAN", "program": "dft", "settings": {"element": "Nb"}, "run_in": "r²SCAN+U+V", "as_run": ["The DFT code calculated U and V by linear response in r²SCAN, without spin and with no atom moved, and repeated that until they were self-consistent."], "by_quantity": ["band gap: r²SCAN with its own U and V"], "in_general": "U, the repulsion within a d shell, and V, that with the ligands' p shells, come from their occupations' response to shifted levels, self-consistently in r²SCAN, on the ground state's structure and magnetic order. A U belongs to its functional and orbitals, here the 2+ ions'. Gaps missed measured ones by 0.4 eV on average in chlorides, bromides and chalcogenides, and 1 in oxides. MnF₂'s is over 3 eV too narrow. The DFT code calculates the states, their responses and each U and V. Our own scripts take means, gaps and orbitals' shares from its outputs, and the middle of any V that it gives only as a range.", "caveats": ["U and V are calculated, but the orbitals on which they act were chosen here partly for giving gaps nearer to some measured ones, perhaps including this crystal's."]}, "notes": ["The DFT code calculated U and V by linear response in r²SCAN, without spin and with no atom moved, and repeated that until they were self-consistent."], "structure": {"cell": {"a": 8.656, "b": 5.429, "c": 10.803, "beta": 112.31}, "sites": [["Pb", "2a", 0.1837, 0, 0.202], ["Pb", "2a", 0.3122, 0.4523, 0.5213], ["Nb", "2a", 0.342, 0.4465, 0.9302], ["Se", "2a", 0.1142, 0.9479, 0.7932], ["Se", "2a", 0.483, 0.4443, 0.2715], ["Cl", "2a", 0.1421, 0.9306, 0.4523], ["O", "2a", 0.0918, 0.3998, 0.2654], ["O", "2a", 0.1262, 0.2184, 0.8807], ["O", "2a", 0.1759, 0.7344, 0.923], ["O", "2a", 0.3185, 0.3815, 0.1267], ["O", "2a", 0.3289, 0.505, 0.7648], ["O", "2a", 0.421, 0.6967, 0.3339], ["O", "2a", 0.4383, 0.2198, 0.3672], ["O", "2a", 0.4695, 0.1415, 0.9637]], "relaxed_in": "r²SCAN", "starting_structure": "a measured one from the Crystallography Open Database"}, "values": {"mean_U_by_linear_response_in_r²SCAN_in_eV": 4.3, "mean_V_to_the_ligands_by_linear_response_in_r²SCAN_in_eV": 1.2, "band_gap_by_r²SCAN+U+V_in_eV": 3.76, "band_gap_by_r²SCAN+U_with_its_own_U_and_no_V_in_eV": 3.47, "largest_moment_of_an_atom_by_r²SCAN+U+V_in_μB": 0}, "notes_on_the_results": {"notes": ["U: Nb 4.30 eV. V: Nb–O 1.33 eV at 1.78 Å and 1.03 eV at 2.24 Å, with 1.09 to 1.31 eV at lengths between.", "Raising the d levels of one Nb atom drives electrons out of its shell at 0.352 per eV with the potential held, and at 0.152 once the other electrons have responded. U is roughly the difference of those two rates' reciprocals.", "Occupations of the natural d orbitals, out of 1: Nb, 2.70 electrons, 0.35, 0.31, 0.25 × 2, 0.19 of each spin.", "Band gap: U and V give 3.76 eV, the same U alone gives 3.47 eV, and plain r²SCAN gives 2.77 eV.", "Within 0.3 eV of the k-mesh's band edges, the valence band is 56% O p, 18% Cl p, 4% Se p and 21% other orbitals, and the conduction band 81% Nb d, 7% Se p and 5% O p. Here d is counted on the 2+ ions' orbitals, and the other orbitals are all the rest, such as s bands and the other cations' empty shells."]}, "run_times": {"this_calculation": ["r²SCAN+U+V self-consistent Hubbard parameters by DFPT with ground states and bands (28 atoms, 9 k-points, 9-point q-mesh): 23 min on 32 vCPUs (AMD EPYC)."]}}